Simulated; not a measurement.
{"formula": "Cu2FeGeS4", "space_group": "I-42m", "property": "surface energy and band edges", "of": {"face": "(1 0 1)", "termination": "half a plane of Fe, with S at 0.61 Å beneath it as cut"}, "method": {"name": "r²SCAN on a slab", "program": "dft"}, "notes": ["The cut leaves half of one plane on each side, and a face that ends in a whole plane can have very different values.", "The cut breaks 6.4 Cu–S (2.28 Å) and 6.4 Fe–S (2.32 Å) bonds per nm², for the two new faces together.", "The slab is bare and stoichiometric. A learned potential (PET-OMat) chose its cut and starting positions, from which r²SCAN relaxed it, with its middle held.", "The remaining notes are on the crystal's structure and ground state.", "r²SCAN can choose the wrong magnetic order, or give one to a crystal that really has none."], "caution": "Some of these results are doubtful; see the notes after them.", "structure": {"cell": {"a": 5.313, "c": 10.437}, "sites": [["Cu", "4d", 0, 0.5, 0.25], ["Fe", "2a", 0, 0, 0], ["Ge", "2b", 0, 0, 0.5], ["S", "8i", 0.2452, 0.2452, 0.3741]], "relaxed_in": "r²SCAN", "starting_structure": "a measured one from the Crystallography Open Database", "slab": {"atoms": 96, "thickness_A": 28.4, "surface_cell": {"a": 5.31, "b": 11.71, "gamma": 90.0}}}, "values": {"surface_energy_J_per_m2": null, "ionisation_energy_eV": null, "electron_affinity_eV": null}, "ground_state": {"method": "r²SCAN", "program": "dft", "energy_above_hull_meV_per_atom": 0, "magnetic_order": "antiferromagnetic"}, "notes_on_the_results": {"notes": ["The slab, or the cell that it's set against, may not have kept the crystal's state of spins and orbitals, since the slab has under a quarter of that cell's gap. So its figures are unreliable, and none is given as a value.", "The remaining notes are on the crystal's structure and ground state.", "Without a U, the gap in r²SCAN of a compound with moments on an open d shell can be several times too narrow."], "on_the_method": {"known_error": "None applies, since it gives no value."}}, "run_times": {"this_property": ["The learned potential PET-OMat, first guess at the structure, which DFT may not use (16 atoms): 10 s on 4 vCPUs (AMD EPYC).", "The learned potential PET-OMat, screening and relaxations of candidate slabs, 5 runs: from 37 s (at most 96 atoms, 1 face) to 3.5 min (at most 96 atoms, 12 faces) on 16 vCPUs, summing to 7.2 min.", "r²SCAN single point, 16 runs (spin-polarised): from 26 s (16 atoms, 126 k-points) to 11 min (96 atoms, 55 k-points, cell with vacuum) on 16 vCPUs (AMD EPYC), summing to 50 min.", "r²SCAN single point, 3 runs (spin-polarised, cell with vacuum): from 7.4 min (96 atoms, 36 k-points) to 7.6 min (80 atoms, 45 k-points) on 32 vCPUs (AMD EPYC), summing to 22 min.", "r²SCAN relaxation in a fixed cell, 7 runs (spin-polarised, cell with vacuum): from 44 s (32 atoms, 15 k-points, 4 steps) to 7.9 min (80 atoms, 18 k-points, 4 steps) on 16 vCPUs (AMD EPYC), summing to 23 min.", "r²SCAN relaxation in a fixed cell (96 atoms, 28 k-points, spin-polarised, cell with vacuum, 5 steps): 5.5 min on 32 vCPUs (AMD EPYC).", "r²SCAN single point with band energies, 2 runs (spin-polarised): 13 s (16 atoms, 64 k-points, bands at 1 k-point) and 2.4 min (48 atoms, 18 k-points, bands at 18 k-points, cell with vacuum) on 16 vCPUs (AMD EPYC).", "r²SCAN single point with band energies (16 atoms, 30 k-points, bands at 1 k-point, spin-polarised): 21 s on 4 vCPUs (AMD EPYC).", "r²SCAN single point with band energies (80 atoms, 45 k-points, bands at 17 k-points, spin-polarised, cell with vacuum): 7.5 min on 32 vCPUs (AMD EPYC).", "HSE06 single point with band energies (16 atoms, 30 k-points, bands at 4 k-points, spin-polarised): 94 s on 16 vCPUs (AMD EPYC).", "HSE06 single point (32 atoms, 8 k-points, spin-polarised, cell with vacuum): 94 min on 16 vCPUs (AMD EPYC).", "HSE06 single point, unfinished, 2 runs (8 k-points, spin-polarised, cell with vacuum): 5.0 h (48 atoms) and 7.5 h (64 atoms) on 32 vCPUs (AMD EPYC).", "Together these used 467 vCPU-hours.", "These runs were for 4 cuts of its faces together."]}}